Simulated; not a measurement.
{"formula": "Hf4SnPN2", "space_group": "P-6m2", "property": "plasma frequency and Fermi velocity", "method": {"name": "r²SCAN", "program": "The DFT code and BoltzTraP2 26.3.1", "known_error": "In our tests on 28 metals, its plasma frequencies missed the measured ones by 13% in the median and were mostly too high, most of all in the magnets Fe and FeSn, at 1.7 and 2.6 times the measured."}, "notes": ["BoltzTraP2 interpolated the bands from 2240 irreducible k-points. The sums over the Fermi surface are at 300 K, without spin–orbit coupling. The plasma frequency is Drude's, unscreened. All electrons are taken to have one mean free path λ, which isn't calculated. Correlations that make electrons heavier are left out."], "structure": {"cell": {"a": 3.326, "c": 13.05}, "sites": [["Hf", "2g", 0, 0, 0.3652], ["Hf", "2h", "1/3", "2/3", 0.1786], ["Sn", "1a", 0, 0, 0], ["P", "1d", "1/3", "2/3", 0.5], ["N", "2i", "2/3", "1/3", 0.2707]], "relaxed_in": "r²SCAN", "starting_structure": "a calculated one from the Open Quantum Materials Database"}, "values": {"plasma_frequency_eV": 4.61, "rms_fermi_velocity_1e5_m_per_s": 7.04, "resistivity_times_mean_free_path_1e-16_ohm_m2": 16.7, "lowest_plasma_frequency_eV": 2.86, "highest_plasma_frequency_eV": 5.27, "resistivity_times_mean_free_path_along_best_axis_1e-16_ohm_m2": 12.9, "resistivity_times_mean_free_path_along_worst_axis_1e-16_ohm_m2": 41.4}, "ground_state": {"method": "r²SCAN", "program": "dft", "energy_above_hull_meV_per_atom": 111, "magnetic_order": "none"}, "notes_on_the_results": {"notes": ["The plasma frequency is 5.27 eV in the ab plane and 2.86 along c, with a root mean square of 4.61. On their own k-mesh, these sums have 0.26 states per eV and atom at the Fermi level.", "The resistivity times λ is 12.9 × 10⁻¹⁶ Ω m² in the ab plane and 41.4 along c, with a harmonic mean of 16.7."]}, "run_times": {"this_property": ["r²SCAN single point with band energies, 2 runs (8 atoms, 432 k-points): 17 s (bands at 72 k-points) and 24 s (bands at 132 k-points) on 4 vCPUs (AMD EPYC).", "r²SCAN single point with band energies, 7 runs (8 atoms, 432 k-points): from 16 s (bands at 320 k-points) to 51 s (bands at 2,240 k-points) on 16 vCPUs, summing to 2.8 min.", "BoltzTraP2, band interpolation and Boltzmann transport, 5 runs (8 atoms, 6 bands): from 9 s (132 irreducible k-points) to 61 s (2,240 irreducible k-points) on 4 vCPUs (AMD EPYC), summing to 1.8 min.", "Together these used 55 vCPU-minutes."]}}